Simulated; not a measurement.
{"fragment": "CH2CC", "formula": "C3H2", "face": "Ir(100)", "about": "Part of a network of reactions for the thermal atomic layer deposition of Ir on itself. The slab was cut from the crystal at rev-vdW-DF2's lattice (a = 3.859 Å), and is 7.7 Å thick, with its lowest 60% of atoms held. In rev-vdW-DF2 its surface energy is 22% above that of the lowest face that was tried, (111). In rev-vdW-DF2's tests of this slab with Cl, CO and an adatom, a finer k-mesh than the energies' moved an energy of adsorption by up to 0.009 eV (0.5%), a wider cell (where the site was the same) by 0.02 eV (0.9%), and more held layers by 0.06 eV (3.3%), where the percentages are of those energies' mean size. This face is as it was cut. A real clean Ir(100) takes on a denser, nearly hexagonal top layer, which many adsorbates undo, and which wasn't calculated.", "method": "Plane-wave PAW DFT. rev-vdW-DF2 made the structures and vibrations, from starts that learned potentials proposed, and r²SCAN+rVV10, optB88-vdW and RPBE are single points on those structures. optB88-vdW is close kin to rev-vdW-DF2, so their agreement shows little, and RPBE has no dispersion, so it binds large fragments too weakly. A star marks what is adsorbed. Each fragment is alone in its cell on a clean face, where a film that grows is crowded and rough. Energies are electronic, with no zero-point energy unless they say so. The slab is Ir80, with its lowest 48 atoms held, in a cell of 1.19 nm² by 25 Å, with a dipole correction. Its k-mesh is 2×2 shifted for structures and 3×3 shifted for energies, which are extrapolated from a Gaussian smearing of 0.2 eV. Each energy had a search for lower electronic states. rev-vdW-DF2's also tested for a magnet, and the other methods have spin only where it found one. Free molecules and solids were relaxed in rev-vdW-DF2 too, in cells and meshes of their own, and each method has one cutoff for them and the slab. Atoms count as bonded within 1.22 times the sum of their covalent radii plus 0.1 Å, and hollows of different stacking aren't told apart. Wavenumbers are with the slab held still, so by the reduced mass the stretch of a bond to one of its atoms is too low, by up to about half where that atom is much the lighter.", "search": "The learned potential PET-MAD relaxed 112 starts, which were made by docking it at random sites. It then tried 64 changes to the lowest. Another learned potential relaxed 144 more starts. DFT relaxed 2 of the proposed structures.", "known_errors": ["Against 9 binding energies of H, O and small molecules on Ru, Rh and Ir, derived from measurements, the mean absolute error was 0.33 eV (29% of the mean size) in rev-vdW-DF2, 0.49 (43%) in r²SCAN+rVV10, 0.33 (29%) in optB88-vdW and 0.29 (25%) in RPBE. In rev-vdW-DF2, all of them were too strong. RPBE's error is mostly that of NH₃ and two alkanes, which it binds too weakly or not at all. In rev-vdW-DF2, 7 differences between them of over 0.2 eV (0.61 on average) were 25% off, and 100% had the right sign. So rev-vdW-DF2 missed our pass mark (0.2 eV and 25%, with differences under 50% off and 85% right in sign). Trends between faces are barely tested. No measured case had a halogen, a precursor or a large ligand, or was on Mo or a compound.", "A random 75 early fragments were searched again, about three times as hard and from another seed. In rev-vdW-DF2 that found a state over 0.1 eV lower (3% of a mean formation energy) in 6 of them, by at most 0.8 eV. The larger ones among them had had about 50 to 65 starts on PET-MAD, where later ones have 112."], "formation_energy_eV": {"reaction": "3 CH4(g) → CH2CC* + 5 H2(g)", "rev-vdW-DF2": 2.51, "r²SCAN+rVV10": 2.71, "optB88-vdW": 2.6, "RPBE": 3.55, "range": "1.04 eV, 37% of their mean size (0.20 eV without RPBE)", "signs": "agree"}, "in_rev-vdW-DF2": {"bonded": "C to 2 Ir (×2); C to 1 Ir", "bonds_to_the_slab_Å": {"C1–Ir(s)": [1.96, 1.98], "C2–Ir(s)": [2.05, 2.18], "C3–Ir(s)": [2.2]}, "own_bonds_Å": {"C1–C2": 1.42, "C2–C3": 1.43, "C3–H4": 1.09, "C3–H5": 1.09}, "bader_charge_e": -0.46, "bader_charges_e": {"C1": -0.3, "C2": -0.23, "C3": -0.07, "H4": 0.07, "H5": 0.07}, "work_function_eV": {"clean": 5.81, "with_it": 5.46}, "d_band_centre_of_the_bonded_atoms_when_clean_eV": -2.02, "largest_move_of_a_slab_atom_Å": 0.19, "wavenumbers_cm-1": "190 241 327 431 454 516 593 747 928 979 1056 1329 1419 3020 3116", "structure_Å": "C1 0.00 0.00 1.20; C2 -0.05 -1.37 1.56; C3 0.93 -2.14 2.25; H4 0.69 -3.16 2.55; H5 1.64 -1.61 2.90; Ir(s) -1.36 0.88 0.09; Ir(s) 1.41 0.86 0.10; Ir(s) -1.39 -1.92 0.10; Ir(s) 1.50 -1.96 0.14"}, "run_times": ["a search for a fragment's poses with the learned potential PET-MAD (85 atoms): 395 s on 16 vCPUs (AMD EPYC).", "relaxations with a learned potential, and not DFT (85 atoms): 17 s on one shared H100.", "rev-vdW-DF2 relaxation of a slab, 3 runs (80 to 85 atoms): 58 to 1,206 s each on 16 vCPUs (Intel Xeon).", "rev-vdW-DF2 single point on a slab, with a search for lower electronic states, 3 runs (80 to 85 atoms): 29 to 641 s each on 16 vCPUs (AMD EPYC).", "r²SCAN+rVV10 single point on a slab, with a search for lower electronic states, 2 runs (80 to 85 atoms): 193 to 243 s each on 16 vCPUs (AMD EPYC).", "optB88-vdW single point on a slab, with a search for lower electronic states, 2 runs (80 to 85 atoms): 49 to 195 s each on 16 vCPUs (AMD EPYC, Intel Xeon).", "RPBE single point on a slab, with a search for lower electronic states, 2 runs (80 to 85 atoms): 56 to 77 s each on 16 vCPUs (AMD EPYC).", "rev-vdW-DF2 force constants of an adsorbate by finite differences in the DFT code (85 atoms): 2,717 s on 16 vCPUs (Intel Xeon)."]}